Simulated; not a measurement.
{"formula": "SbP5", "space_group": "Cm", "property": "piezoelectric response", "method": {"name": "r²SCAN+rVV10, from the Berry phases and stresses of strained cells, the Born charges and the vibrations at Γ, at 0 K, with the response to a field in r²SCAN", "program": "dft", "known_error": "In our tests of r²SCAN on three crystals like wurtzite, d₃₃ was 2 to 20% from the measured one, and a soft crystal's coefficients, or those whose electrons' and atoms' parts largely cancel, can be much further off."}, "notes": ["The coefficients are the independent ones of one domain, in Voigt's notation, with x along a and y in the plane of a and b. e is for a held strain, and d for a free crystal. Both change sign in the inverted crystal.", "The values leave out spin–orbit coupling.", "The remaining notes are on the crystal's structure and ground state.", "Without spin–orbit coupling, a narrow gap in r²SCAN+rVV10 of a compound of Sb, Te, Hg or Tl can be too wide as well as too narrow."], "values": {"largest_longitudinal_e_C_per_m2": 0.54, "largest_longitudinal_d_pC_per_N": 14.6, "largest_shear_d_pC_per_N": 23.7, "size_of_hydrostatic_d_pC_per_N": 12.4, "largest_longitudinal_g_mV_m_per_N": 122, "largest_thickness_coupling_k2_percent": 5.1, "largest_shear_thickness_coupling_k2_percent": 4.5, "largest_clamped_film_e31f_C_per_m2": 0.36, "largest_harvesting_figure_GPa": 1.1, "e_C_per_m2": {"e11": -0.54, "e12": -0.15, "e13": 0.0, "e15": -0.01, "e24": -0.01, "e26": -0.06, "e31": 0.07, "e32": -0.02, "e33": -0.17, "e35": 0.05}, "d_pC_per_N": {"d11": -14.3, "d12": 1.8, "d13": 4.2, "d15": 2.6, "d24": -0.6, "d26": -1.2, "d31": 2.9, "d32": -0.1, "d33": -12.1, "d35": 0.5}, "elastic_constants_GPa": {"C11": 43.5, "C12": 34.4, "C13": 4.7, "C22": 158, "C23": 9.2, "C33": 15.2, "C44": 6.1, "C55": 9.7, "C66": 46.5, "C15": 2.4, "C25": 7.2, "C35": -3.3, "C46": 5.7}}, "structure": {"cell": {"a": 14.8, "b": 3.424, "c": 6.006, "beta": 113.41}, "sites": [["Sb", "2a", 0, 0, 0], ["P", "2a", 0.0287, 0, 0.5974], ["P", "2a", 0.32, 0, 0.1158], ["P", "2a", 0.3652, 0, 0.8025], ["P", "2a", 0.633, 0, 0.6382], ["P", "2a", 0.7139, 0, 0.0394]], "relaxed_in": "r²SCAN+rVV10", "starting_structure": "a calculated one from the Alexandria database"}, "ground_state": {"method": "r²SCAN+rVV10", "program": "dft", "energy_above_hull_meV_per_atom": 100, "magnetic_order": "none"}, "notes_on_the_results": {"notes": ["The longitudinal e is largest in size along a, at −0.54 C/m². Of that, −0.26 comes from the electrons with the atoms held, and −0.28 from the atoms' shifts.", "A plate's most nearly longitudinal thickness vibration has a coupling k² of up to 5.1%, with the plate's normal along (x, y, z) = (−0.99, 0.00, 0.10). Along it, the static permittivity with the cell held is 14.1, and the stiffness against stretching is 42 GPa. A shear thickness vibration's k² is up to 4.5%, with the normal along (x, y, z) = (−0.61, 0.00, 0.79). Its motion is along (x, y, z) = (0.62, 0.00, 0.79), with an e of 0.23 C/m² in size and a stiffness at zero field of 9.9 GPa. The static permittivity along that normal is 12.9.", "In a film that its substrate holds in the plane, the transverse coefficient e₃₁,f, which is the charge on its faces for a stretch in the plane, is up to 0.36 C/m² in size, with the film's normal along (x, y, z) = (−0.66, 0.63, 0.40). With that normal, e₃₁,f is +0.36 C/m² for a stretch along (x, y, z) = (0.72, 0.69, 0.10), against −0.06 for one across that. Of the +0.36, +0.28 comes from the electrons with the atoms held, and +0.08 from the atoms' shifts, to which the vibration at 101 cm⁻¹ (83% P and 17% Sb, by kinetic energy) gives +0.06. The harvesting figure e₃₁,f²/ε is up to 1.1 GPa, with the normal along (x, y, z) = (−0.65, 0.63, 0.43), where the film's relative permittivity is 13.7.", "In size, the largest longitudinal d is 14.6 pC/N, along (x, y, z) = (−1.00, 0.00, 0.10). The largest voltage coefficient g of a plate with electrodes on its faces, which is d over the free crystal's permittivity, both along its normal, is 122 mV m/N, along (x, y, z) = (−0.04, 0.00, 1.00). The largest shear coefficient of any cut is 23.7 pC/N in size, with the field along (x, y, z) = (−0.70, 0.00, 0.71), and the shear in a plane that contains the field. The hydrostatic coefficient, which is the polarisation that an equal pressure on all sides gives, is 12.4 pC/N in size."]}, "run_times": {"this_property": ["r²SCAN+rVV10 finite-difference Γ-point phonons with their ground state (6 atoms, 200 k-points): 31 s on 16 vCPUs (AMD EPYC).", "r²SCAN DFPT permittivity and Born charges with their ground state (6 atoms, 200 k-points, 720-point k-mesh for the density and further k-points of its own for the field's response): 58 s on 16 vCPUs (AMD EPYC).", "r²SCAN+rVV10 single point with Berry-phase polarisation, 9 runs (6 atoms, 1,352 k-points): 17 to 36 s each on 16 vCPUs, summing to 3.9 min.", "Together these used 86 vCPU-minutes."]}}